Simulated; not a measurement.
{"formula": "KFe(CO)3(CN)3", "space_group": "R-3", "property": "effective masses", "method": {"name": "r²SCAN+rVV10 without spin–orbit coupling or phonons, as the bare bands' conductivity masses, averaged over each edge's carriers at 300 K", "program": "The DFT code and BoltzTraP2 26.3.1"}, "notes": ["A carrier's mass is the harmonic mean over directions.", "The distance to the next band is the least at one k-point, among the states within 0.1 eV of the edge.", "A density-of-states mass gives the effective density of states at 300 K, and can lie under the conductivity mass where a band isn't parabolic.", "Values are capped at 50 mₑ. A heavier mass is only rough, and the interpolation's noise can make it far too light.", "Coordinates of k are in the reciprocal axes of the conventional cell.", "The remaining notes are on the crystal's structure and ground state.", "The gap in r²SCAN+rVV10 is typically 20 to 30% too narrow, by our tests."], "caution": "Some of these results are doubtful; see the notes after them.", "structure": {"cell": {"a": 6.718, "c": 36.778}, "sites": [["K", "6c", 0, 0, 0.1674], ["Fe", "6c", 0, 0, 0.4011], ["C", "18f", 0.0044, 0.2278, 0.5671], ["C", "18f", 0.0118, 0.2384, 0.3768], ["O", "18f", 0.0229, 0.3957, 0.3633], ["N", "18f", 0.0043, 0.3647, 0.5479]], "relaxed_in": "r²SCAN+rVV10", "starting_structure": "a measured one from the Crystallography Open Database"}, "values": {"electron_mass_mₑ": 28, "electron_masses_by_direction_mₑ": {"in the ab plane": 19, "along c": "over 50"}, "electron_density_of_states_mass_mₑ": 20, "effective_density_of_conduction_states_at_300_K_per_cm3": 2.3e+21, "conduction_bottom_at": "zone-boundary point k = (0, 0.5, 1)", "distance_to_the_next_conduction_band_eV": 0.0, "hole_mass_mₑ": 25, "hole_masses_by_direction_mₑ": {"in the ab plane": 22, "along c": 36}, "hole_density_of_states_mass_mₑ": 21, "effective_density_of_valence_states_at_300_K_per_cm3": 2.5e+21, "valence_top_at": "zone-boundary point k = (0, 0.5, 1)", "distance_to_the_next_valence_band_eV": 0.01}, "ground_state": {"method": "r²SCAN+rVV10", "program": "dft", "energy_above_hull_meV_per_atom": 385, "magnetic_order": "none"}, "notes_on_the_results": {"notes": ["Electrons, whose edge lies at the zone-boundary point k = (0, 0.5, 1): 18.9 mₑ in the ab plane and 3200 along c, with a harmonic mean of 28.2. Their density-of-states mass, with all bands and valleys, is 20.4 mₑ. At the edge's own wavevector, the next band lies 0.08 eV higher. Among the states within 0.1 eV of the edge, that vertical distance falls to zero.", "The remaining notes are on the crystal's structure and ground state.", "Its volume ends 7% smaller than in the measured structure from which it began. The calculation leaves out thermal and zero-point expansion."], "on_the_method": {"known_error": "We have no test on bands as narrow as its electrons' and holes', whose masses depend strongly on the functional, and whose real carriers often hop as small polarons."}}, "run_times": {"this_property": ["r²SCAN+rVV10 single point with band energies, 4 runs (28 atoms, 25 k-points): from 8 s (bands at 20 k-points) to 32 s (bands at 320 k-points) on 16 vCPUs, summing to 75 s.", "r²SCAN+rVV10 single point with band energies (28 atoms, 25 k-points, bands at 2 k-points): 8 s on 4 vCPUs (Intel Xeon).", "BoltzTraP2, band interpolation and Boltzmann transport (28 atoms, 13 bands, 133 irreducible k-points): 6 s on 4 vCPUs (AMD EPYC).", "Together these used 21 vCPU-minutes."]}}